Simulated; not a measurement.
{"formula": "LaScO3", "space_group": "Pnma", "property": "an insulator's band gap by Slater's half-occupation idea, a semilocal stand-in for GW", "method": {"name": "the DFT-1/2 method, starting from the crystal as relaxed in r²SCAN", "program": "VASP 6.6.1; Quantum ESPRESSO 7.5 for the free atoms' tabulated potentials", "run_in": "PBEsol-1/2", "in_general": "Ferreira, Marques and Teles's method (2008) adds to PBEsol the change in an atom's potential on losing half an electron, cut off to give the widest gap. It is self-consistent, without spin–orbit coupling. Against Tran and Blaha's measured gaps (2017), ours average 0.3 eV too wide for 32 semiconductors (at worst 1.0), and too narrow for five wide-gap oxides (0.5), seven wide-gap halides (1.0), and copper(I) oxide and halides (0.9). Quantum ESPRESSO's atomic code gives that change in the potential, and VASP the levels. Our own scripts trim the change, add it to the PAW data, choose the shells and radii, and find the band edges.", "caveats": ["Its base functional and its rule for d shells were kept here partly because the alternatives overshot measured gaps further, and this crystal may have been among those compared."]}, "structure": {"cell": {"a": 5.796, "b": 8.097, "c": 5.678}, "sites": [["La", "4c", 0.0438, 0.25, 0.4891], ["Sc", "4a", 0, 0, 0], ["O", "4c", 0.4679, 0.25, 0.598], ["O", "8d", 0.2042, 0.5522, 0.7043]], "relaxed_in": "r²SCAN", "starting_structure": "a measured one from the Crystallography Open Database"}, "values": {"band_gap_in_PBEsol-1/2_in_eV": 6.08, "excess_of_the_least_direct_gap_over_the_band_gap_in_PBEsol-1/2_in_eV": 0.03}, "notes_on_the_results": {"notes": ["Band gap in PBEsol-1/2, by VASP, on the structure that r²SCAN gave: 6.08 eV, indirect, from a point near k = (0.1, 0.04, 0.31) to Γ. The least direct gap is 6.11 eV, at Γ. Here k is in the reciprocal axes of the conventional cell.", "In plain PBEsol, the valence top's projection on the atoms' orbitals is 95% O p. Half an electron was taken from O 2p.", "The radius was scanned on a coarser k-mesh, where plain PBEsol gives a gap of 3.89 eV. With O 2p's potential cut off at 1.24, 1.45 and 1.70 Å, the gap is 5.69, 6.03 and 6.00 eV, so 1.55 Å was taken, at the peak of a curve through those.", "With the correction, the projection is 95% O p at the valence top, and 52% Sc d and 39% La f at the conduction bottom.", "Band gap in r²SCAN itself, by our DFT code in the ground state: 4.50 eV, direct, at Γ."]}, "run_times": {"this_calculation": ["VASP, PBEsol-1/2 ground state and band-edge search, with the coarser runs that choose the correction (20 atoms, 36 k-points): 25 min on 16 vCPUs (Intel Xeon)."]}}